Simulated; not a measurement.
{"formula": "CsKTe", "space_group": "P4/nmm", "property": "band gap", "method": {"name": "HSE06, without phonons or spin–orbit coupling, but for the values that name the coupling", "program": "dft", "known_error": "In our tests on 150 semiconductors to which it gave 1 to 4 eV, HSE06 missed the measured gap by 0.3 eV on average, and was up to about 1 eV too narrow in ionic ones."}, "notes": ["The change that spin–orbit coupling makes to the gap is from HSE06 made self-consistent with it.", "In our tests on 16 gaps under 4 eV, HSE06 with the coupling was 0.2 eV narrower than measured on average, and it can be 1 eV narrower in an ionic crystal."], "caution": "The crystal's structure or ground state is in some doubt; see the notes after the results.", "structure": {"origin_choice": 2, "cell": {"a": 5.519, "c": 9.107}, "sites": [["Cs", "2c", 0.25, 0.25, 0.3561], ["K", "2a", 0.75, 0.25, 0], ["Te", "2c", 0.25, 0.25, 0.7711]], "relaxed_in": "r²SCAN+rVV10", "starting_structure": "a calculated one, made by putting other elements into a structure from the Materials Project or the Crystallography Open Database and relaxing it with the learned potential PET-OMat"}, "values": {"band_gap_eV": 2.85, "gap_type": "direct", "valence_top_at": "Γ", "conduction_bottom_at": "Γ", "least_direct_gap_eV": 2.85, "band_gap_with_spin_orbit_eV": 2.6, "least_direct_gap_with_spin_orbit_eV": 2.6}, "ground_state": {"method": "r²SCAN+rVV10", "program": "dft", "energy_above_hull_meV_per_atom": 24, "band_gap_eV": 2.48, "band_gap_with_spin_orbit_eV": 2.27, "magnetic_order": "none"}, "notes_on_the_results": {"notes": ["The remaining notes are on the crystal's structure and ground state.", "The crystal lies 24 meV per atom above another structure of this formula, one from OQMD in space group Pnma."]}, "run_times": {"this_property": ["HSE06 single point, 2 runs (6 atoms): 5 s (32 k-points) and 5 s (18 k-points) on 16 vCPUs (AMD EPYC).", "HSE06+SOC single point (6 atoms, 18 k-points): 19 s on 16 vCPUs (AMD EPYC).", "Together these used 7.7 vCPU-minutes."]}}